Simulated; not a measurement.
{"title": "Diffusion of Hf through TiSi₂, by Ti vacancies", "series": ["Guests in TiSi₂, on the Ti site", "Hf in silicides, on a metal's site"], "method": "Plane-wave PAW DFT in our DFT code, in a neutral periodic cell of the ideal crystal, of fixed size, at 0 K, with no zero-point energy or spin–orbit coupling. The learned potential PET-OMat-S 1.0 proposed starting structures, and gives none of the values. r²SCAN relaxed them with quicker settings: a 2×2×2 k-mesh, a smearing of 0.2 eV, coarser grids, larger cores for a host's late metals, and plane waves that fade out around 390 eV. r²SCAN's energies are single points at those structures, on a 6×6×5 mesh (interpolated from a coarser one) with that cutoff at 390 eV and a search for lower electronic and magnetic states, and are extrapolated from a smearing of 0.1 eV to none. PBEsol, RPBE and optB86b-vdW gave single points on the coarse mesh, with spin only where r²SCAN has moments and with those structures stretched to each one's own lattice, and take r²SCAN's correction for the mesh.", "search": "The potential found 18 forms and tried 83 paths between them. r²SCAN then made 20 relaxations, screened the saddles that could matter by single points, and made 13 climbing-image elastic bands, from bent starts. No saddle's vibrations were calculated. The search allows one vacancy, within 5.8 Å of the guest, and at most one host atom on a wrong site, so it leaves out clusters of vacancies. This is diffusion through the perfect lattice, while in a real film grain boundaries are often much faster.", "definitions": "The migration barrier is the highest saddle of the lowest path found on which the guest can travel without end, over the defect's lowest form. The pair has to travel as a whole, so the vacancy must also get round the guest, or leave it and come back. A binding energy is positive where the two attract. The activation energies are the highest saddle over the lone guest on its site, with and without the cost of making the vacancy, and hold at low temperature while few guests are paired. But where a vacancy costs less than the binding energy, most guests on these sites are paired in equilibrium, so the one with equilibrium vacancies counts from the pair, and equals the migration barrier. Clusters aren't allowed for. A guest that prefers another sort of site has to pay that difference too. A removed host atom goes to a reservoir at either of two limits. Each is where the host meets that pure element (hexagonal close-packed Ti; diamond-cubic Si) or, if that comes first, where the other element's vacancies cost nothing. Each method has its own limits, which are named as in r²SCAN. These are outer bounds, which ignore antisites, the host's other compounds and any that the guest would form. A relaxation volume is by how much the defect would swell the crystal at a fixed shape (which the bulk modulus also assumes), and directions are on the conventional cell's three axes.", "known_errors": "Against measurements, the main method's activation energies with equilibrium vacancies, taken at a pure element's chemical potential or midway between the two and not at these records' narrower limits, were 51% off on average (2.25 eV, and at worst 101% too high, for Mo in MoSi₂) for 10 cases in TiC, ZrC, NbC, NiAl, MoSi₂, TiSi₂, CoSi₂ and TiN, and 9 were too high. That misses our mark for the values. The other functionals erred alike. The cell's size and the search's limits explain a part. The rest, which wasn't tested, is probably that real samples are off stoichiometry, and diffuse by clusters of defects or along boundaries. So diffusion in a real film may be many decades faster. The barrier wasn't checked apart from the other terms. In tests, a final mesh 1.6 times as dense moved 9 barriers by 0.01 eV on average (0.4% of their size, and 0.03 eV at most), and 21 vacancies' formation energies by 0.03 eV on average (1.4% of their size, and 0.13 eV at most). Cells of twice the size moved 14 barriers by 0.09 eV on average (3.0% of their size, and 0.39 eV at most), and 12 vacancies' formation energies by 0.07 eV on average (2.3% of their size, and 0.29 eV at most). VASP in our DFT code's place moved 7 barriers by 0.01 eV on average (0.3% of their size, and 0.02 eV at most), and 4 vacancies' formation energies by 0.01 eV on average (0.3% of their size, and 0.02 eV at most). The search can miss a lower path or form. Of 53 routes that a test searched again, twice as hard and with other potentials, 4 ended with a saddle or a resting form over 0.1 eV lower, and 2 with one that much higher, by up to 23% of the barrier. Binding energies are less sure in proportion. The denser mesh moved 7 of them by 0.03 eV on average (9% of their size, and 0.06 eV at most), and the larger cells moved 10 by 0.04 eV (10%, and 0.14 eV at most).", "doubts": ["Some of these results are doubtful; see the notes after them."], "host": {"name": "TiSi₂", "structure": "the C54 phase", "space_group": "Fddd (70)", "r²SCAN lattice constants, Å": [4.779, 8.227, 8.523], "r²SCAN bulk modulus, GPa": 151, "supercell": "96 sites, at least 11.85 Å from their images", "formation energy, eV per atom": {"r²SCAN": -0.53, "PBEsol": -0.67, "RPBE": -0.52, "optB86b-vdW": -0.55}, "r²SCAN mean Bader charges, e": {"Ti": 1.25, "Si": -0.62}, "r²SCAN chemical potentials, in eV from the pure elements'": {"Ti-rich": {"Ti": 0.0, "Si": -0.79}, "Si-rich": {"Ti": -1.59, "Si": 0.0}}}, "values": {"migration barrier, eV": {"r²SCAN": 4.0, "PBEsol": 4.0, "RPBE": 3.71, "optB86b-vdW": 3.83}, "vacancy's formation energy, eV": {"against pure Ti": {"r²SCAN": 4.16, "PBEsol": 4.15, "RPBE": 3.81, "optB86b-vdW": 3.96}, "Ti-rich": {"r²SCAN": 4.16, "PBEsol": 4.15, "RPBE": 3.81, "optB86b-vdW": 3.96}, "Si-rich": {"r²SCAN": 2.57, "PBEsol": 2.14, "RPBE": 2.26, "optB86b-vdW": 2.3}}, "activation energy with equilibrium vacancies, eV": {"Ti-rich": {"r²SCAN": 8.09, "PBEsol": 8.08, "RPBE": 7.46, "optB86b-vdW": 7.73}, "Si-rich": {"r²SCAN": 6.5, "PBEsol": 6.08, "RPBE": 5.91, "optB86b-vdW": 6.08}}, "binding energy of the lowest pair, eV": {"r²SCAN": 0.07, "PBEsol": 0.06, "RPBE": 0.06, "optB86b-vdW": 0.06}, "activation energy at a fixed concentration of vacancies, eV": {"r²SCAN": 3.93, "PBEsol": 3.93, "RPBE": 3.65, "optB86b-vdW": 3.77}, "r²SCAN binding energy of a pair 4.76 Å apart, partly with the quicker settings, eV": -0.01, "the path's highest hop that moves the guest": {"in which": "the guest moves 3.24 Å", "its top over the lowest pair, eV": {"r²SCAN": 3.88, "PBEsol": 3.84, "RPBE": 3.6, "optB86b-vdW": 3.72}}, "directions": "That barrier is for travel along [0 1 1] or any equivalent. A vacancy that goes further than 5.8 Å from the guest wasn't tried, and might open more directions at that barrier.", "migration barrier in all three dimensions (an upper bound), eV": {"r²SCAN": 4.22, "PBEsol": 4.61, "RPBE": 4.16, "optB86b-vdW": 4.31}, "agreement": "r²SCAN, PBEsol, RPBE and optB86b-vdW put the migration barrier from 3.71 to 4.00 eV, a spread of 7% of r²SCAN's value."}, "rates": {"about": "Each is log₁₀ of a rate in s⁻¹, as ν exp(−E/kT) with that functional's energy. ν is 6.1 THz, the frequency in a sine-shaped well of the limiting hop's r²SCAN height, length and mass. That leaves out the entropy and the number of equivalent hops, which can add two or more decades, and an error of 0.1 eV is 0.75 decades at 400 °C.", "one pair's passages over the highest saddle": {"100 °C": {"r²SCAN": -41.2, "PBEsol": -41.2, "RPBE": -37.4, "optB86b-vdW": -39.0}, "400 °C": {"r²SCAN": -17.1, "PBEsol": -17.1, "RPBE": -15.0, "optB86b-vdW": -15.9}, "800 °C": {"r²SCAN": -6.0, "PBEsol": -6.0, "RPBE": -4.7, "optB86b-vdW": -5.2}}}, "the lowest form, in r²SCAN": {"form": "The guest is on a site of Ti, 0.05 Å from its centre. Empty site: Ti (4.6 Å from the guest).", "guest's nearest atoms' distances, Å": {"Si": [2.61, 2.61, 2.62, 2.63, 2.77, 2.8, 2.8, 2.82, 2.85, 2.86], "Ti": [3.16, 3.17, 3.19, 3.23]}, "guest's Bader charge, e": 1.32, "guest's Bader volume, Å³": 12.9, "guest's moment, μB": 0.0, "relaxation volume, Å³": 3.1, "atoms around the guest (x y z from it, Å)": "Si 1.21 -0.73 2.20; Si -1.24 0.77 2.17; Si 1.21 0.78 -2.19; Si -1.26 -0.72 -2.19; Si 2.40 1.39 -0.01; Si -2.46 -1.33 -0.01; Si -0.03 -2.80 -0.02; Si -2.45 1.38 -0.01; Si 2.48 -1.39 0.06; Si -0.03 2.86 -0.01; Ti 1.17 -2.02 -2.14; Ti -1.20 -2.03 2.12; Ti 1.16 2.09 2.12; Ti -1.23 2.09 -2.14"}, "the highest saddle, in r²SCAN": {"on a hop in which": "an atom of Ti moves 3.28 Å", "that atom's nearest atoms' distances, Å": {"Si": [2.38, 2.39, 2.46, 2.48, 2.99, 3.07]}, "guest's nearest atoms' distances, Å": {"Si": [2.6, 2.61, 2.61, 2.61, 2.68, 2.76, 2.77, 2.78, 2.82, 2.86], "Ti": [3.15, 3.18, 3.21, 3.26]}, "guest's Bader charge, e": 1.3, "guest's Bader volume, Å³": 12.7, "guest's moment, μB": 0.0, "relaxation volume, Å³": 11.7, "atoms around the guest (x y z from it, Å)": "Si -1.20 -0.78 -2.17; Si 1.28 -0.69 2.17; Si 1.26 0.73 -2.17; Si -1.21 0.77 2.18; Si 2.20 -1.53 -0.10; Si -2.41 1.34 0.01; Si 2.48 1.23 0.02; Si -2.43 -1.36 0.00; Si 0.03 2.82 -0.01; Si -0.01 -2.86 -0.04; Ti -1.14 -2.04 2.11; Ti -1.18 2.04 -2.13; Ti 1.21 2.09 2.12; Ti 1.18 -2.08 -2.21"}, "path": {"about": "Energies here are r²SCAN's with the quicker settings, over form A, which is the lowest with the final ones. These hops can be repeated without end, and each round advances the guest by 2.96 Å along [0 1 1] on average.", "forms": {"A": {"energy, eV": 0.0, "form": "The guest is on a site of Ti, 0.05 Å from its centre. Empty site: Ti (4.6 Å from the guest)."}, "B": {"energy, eV": 0.05, "form": "The guest is on a site of Ti, 0.02 Å from its centre. Empty site: Ti (4.8 Å from the guest)."}, "C": {"energy, eV": 0.07, "form": "The guest is on a site of Ti, 0.01 Å from its centre. Empty site: Ti (4.8 Å from the guest)."}, "D": {"energy, eV": 0.11, "form": "The guest is on a site of Ti, 0.03 Å from its centre. Empty site: Ti (3.2 Å from the guest)."}}, "hops": [{"from": "A", "to": "B", "in which": "an atom of Ti moves 3.28 Å", "top, eV": 3.96}, {"from": "B", "to": "A", "in which": "an atom of Ti moves 3.28 Å", "top, eV": 3.96}, {"from": "A", "to": "C", "in which": "an atom of Ti moves 3.28 Å", "top, eV": 3.92}, {"from": "C", "to": "D", "in which": "an atom of Ti moves 3.28 Å", "top, eV": 3.84}, {"from": "D", "to": "D", "in which": "the guest moves 3.24 Å", "top, eV": 3.83}, {"from": "D", "to": "C", "in which": "an atom of Ti moves 3.28 Å", "top, eV": 3.84}, {"from": "C", "to": "A", "in which": "an atom of Ti moves 3.28 Å", "top, eV": 3.92}]}, "notes_on_the_results": {"doubts": ["A host atom's hop limits the path, and atoms can take wrong sites well under its top. Cycles with two host atoms on wrong sites weren't tried, so the barrier is an upper bound."]}, "run_times": ["r²SCAN relaxation of the perfect supercell, in our DFT code (96 atoms): 31 s on 16 vCPUs (AMD EPYC).", "r²SCAN single points at the full cutoff, on the fine mesh with a search for lower electronic states, and on the coarse mesh, in our DFT code, 12 runs (95 to 96 atoms): 252 to 1,136 s each on 16 vCPUs (AMD EPYC, Intel Xeon).", "single points in PBEsol, RPBE, optB86b-vdW, in our DFT code, 4 runs (95 to 96 atoms): 50 to 1,728 s each on 8 vCPUs (AMD EPYC, Intel Xeon).", "relaxations of a reference crystal or molecule in each functional, in our DFT code, 8 runs (2 to 8 atoms): 5 to 85 s each on 8 vCPUs (AMD EPYC).", "a search for forms and paths with the learned potential PET-OMat-S 1.0, which only proposes structures (95 atoms): 996 s on 8 vCPUs (Intel Xeon).", "a stretch of the search for the lowest path, which is many r²SCAN relaxations and elastic bands, in our DFT code, 2 runs (95 atoms): 656 to 2,893 s each on 16 vCPUs (Intel Xeon).", "a search for single sites' forms with the learned potential PET-OMat-S 1.0, which only proposes structures, 2 runs (95 to 96 atoms): 80 to 209 s each on 4 vCPUs (AMD EPYC, Intel Xeon).", "r²SCAN relaxations of one site, in our DFT code, 2 runs (95 to 96 atoms): 64 to 107 s each on 8 vCPUs (AMD EPYC, Intel Xeon)."]}